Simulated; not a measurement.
{"formula": "CsPbI2Br", "space_group": "Pnma", "property": "a U for most anions' p and metals' d shells, and the gap", "method": {"name": "ACBN0, starting from the crystal as relaxed in r²SCAN+rVV10", "program": "Octopus 16.4; Quantum ESPRESSO 7.5", "run_in": "PBEsol+U by ACBN0", "as_run": ["Octopus calculated a U, less its J, for each shell below, from its own orbitals and occupations by ACBN0, self-consistently in PBEsol, without spin or spin–orbit coupling and with no atom moved."], "by_quantity": ["band gap: PBEsol with ACBN0's U's"], "in_general": "ACBN0 gives most anions' p shells and most metals' filled or filling d shells a U, from their Hartree–Fock energy, self-consistently in PBEsol without spin–orbit coupling. Its orbitals aren't orthogonalised, which can change gaps by 1 eV. A magnet starts from its ground state's order, and its orbitals' states aren't searched. On 67 crystals, four magnetic, our tests missed measured gaps by 0.5 eV on average, and by up to 2.4. Octopus calculates the U's and the bands, and Quantum ESPRESSO checks the gap with the same U's. Our own scripts read the gaps from them.", "caveats": ["The real perovskite has I and Br mixed. This is an ordered model of it."]}, "notes": ["Octopus calculated a U, less its J, for each shell below, from its own orbitals and occupations by ACBN0, self-consistently in PBEsol, without spin or spin–orbit coupling and with no atom moved.", "The band edges were sought on the k-mesh, and at the ground state's own edges and nearest valleys."], "structure": {"cell": {"a": 8.96, "b": 11.59, "c": 8.555}, "sites": [["Cs", "4c", 0.0803, 0.25, 0.5038], ["Pb", "4a", 0, 0, 0], ["I", "8d", 0.2025, 0.5485, 0.6979], ["Br", "4c", 0.4802, 0.25, 0.5877]], "relaxed_in": "r²SCAN+rVV10", "starting_structure": "a guess, made by putting Br on a third of the I sites of the black orthorhombic CsPbI3 from the Crystallography Open Database"}, "values": {"band_gap_by_ACBN0_in_eV": 2.18, "mean_U_of_the_most_electronegative_anion's_p_shell_by_ACBN0_in_eV": 1.2}, "notes_on_the_results": {"notes": ["Hubbard U: Pb 5d 14.69, Br 4p 1.19 and I 5p 2.38 eV. No other shell gets one. A state counts towards a U by its share on that shell, so the U is smaller, often by half, where the shell's band mixes with another.", "Band gap: those U's give 2.18 eV (Quantum ESPRESSO, which checks it, gives 2.18 eV). It is direct. In plain PBEsol, on the same structure, the gap is 1.75 eV."]}, "run_times": {"this_calculation": ["Octopus, PBEsol ACBN0 self-consistent DFT+U ground state with a second run without U (20 atoms, 2×2×2 k-mesh, 50×54×68 real-space grid): 94 min on 16 vCPUs (AMD EPYC)."]}}